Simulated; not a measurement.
{"formula": "SrRuTaO6", "space_group": "P312", "property": "surface energy and band edges", "of": {"face": "(1 0 -1 1)", "terminations": ["2 O, with Ta at 0.51 Å beneath it as cut", "O, with O at 0.12 Å and Ru at 0.56 Å beneath it as cut"]}, "method": {"name": "r²SCAN on a slab, with HSE06 for the band edges that are marked so", "program": "dft", "known_error": "Magnets with a gap are untested, and on ten faces of other crystals ionisation energies were on average 0.8 eV too low in r²SCAN and 0.4 eV off in HSE06, and up to 1.7 and 1.1 too low."}, "notes": ["The slab was started in the crystal's magnetic order, and no other was tried at the face.", "The band edges are the crystal's own, and leave out the face's states in the gap, which either side may hold.", "The moments are sizes, for each element's outermost atoms, however deep those lie. Each is within a sphere whose radius is about 0.4 of its atom's shortest bond, so a change in that bond at the face changes the value by that alone.", "The cut breaks 5.4 Sr–O (2.54 Å), 2.7 Ru–O (1.95 Å) and 2.7 Ta–O (1.99 Å) bonds per nm², for the two new faces together.", "The slab's two sides differ, so its energy and stress are their means, and any pair of numbers is in the order of the terminations.", "The slab's atoms weren't shaken in DFT, so any distortion that orders the orbitals at the face may have been missed. In our tests with a U on six faces whose ions have a choice of orbitals, shaking lowered two surface energies, by 12 and 23%.", "The slab is bare and stoichiometric. A learned potential (PET-OMat) chose its cut and starting positions, from which r²SCAN relaxed it, with its middle held. A reconstruction may have been missed.", "The values leave out spin–orbit coupling.", "The remaining notes are on the crystal's structure and ground state.", "The magnetic orders were compared without spin–orbit coupling, which is strong on Ru, and can change which is lowest.", "r²SCAN can choose the wrong magnetic order, or give one to a crystal that really has none."], "caution": "Some of these results are doubtful; see the notes after them.", "structure": {"cell": {"a": 5.239, "c": 5.355}, "sites": [["Sr", "1a", 0, 0, 0], ["Ru", "1d", "1/3", "2/3", 0.5], ["Ta", "1f", "2/3", "1/3", 0.5], ["O", "6l", 0.0046, 0.3794, 0.297]], "relaxed_in": "r²SCAN", "starting_structure": "a calculated one from the Alexandria database", "slab": {"atoms": 54, "thickness_A": 20.8, "surface_cell": {"a": 5.24, "b": 7.49, "gamma": 69.5}}}, "values": {"mean_surface_energy_J_per_m2": 0.82, "ionisation_energy_eV": [6.61, 6.73], "electron_affinity_eV": [5.05, 5.18], "ionisation_energy_hse06_eV": [7.62, 7.77], "electron_affinity_hse06_eV": [4.75, 4.9], "filled_surface_states_above_valence_top_eV": 1.03, "mean_tensile_surface_stress_averaged_over_directions_N_per_m": 0.6, "outer_atoms_move_out_from_slab_middle_A": [{"O": -0.03}, {"O": -0.18}], "moment_within_spheres_of_topmost_atoms_μB": [{"Ru": 1.5}, {"Ru": 0.39}], "their_moment_within_spheres_in_the_crystal_μB": [{"Ru": 1.61}, {"Ru": 1.61}]}, "ground_state": {"method": "r²SCAN", "program": "dft", "energy_above_hull_meV_per_atom": 51, "magnetic_order": "antiferromagnetic"}, "notes_on_the_results": {"notes": ["Relaxing moves O atoms by up to 1.1 Å, so the values are of a face that has rearranged, and may no longer end as it was cut.", "The remaining notes are on the crystal's structure and ground state.", "A non-collinear magnetic order, of which none was calculated, is likely to be lower.", "Without a U, the gap in r²SCAN of a compound with moments on an open d shell can be several times too narrow."]}, "run_times": {"this_property": ["The learned potential PET-OMat, first guess at the structure, which DFT may not use (18 atoms): 8 s on 4 vCPUs (AMD EPYC).", "The learned potential PET-OMat, screening and relaxations of candidate slabs, 4 runs: from 3.1 min (at most 96 atoms, 1 face) to 4.9 min (at most 200 atoms, 3 faces) on 16 vCPUs (AMD EPYC), summing to 16 min.", "r²SCAN relaxation in a fixed cell, 6 runs (spin-polarised, cell with vacuum): from 96 s (54 atoms, 8 k-points, 5 steps) to 11 min (162 atoms, 6 k-points, 8 steps) on 16 vCPUs (Intel Xeon), summing to 29 min.", "r²SCAN single point, 13 runs (spin-polarised): from 19 s (18 atoms, 60 k-points) to 8.7 min (162 atoms, 8 k-points, cell with vacuum) on 16 vCPUs (Intel Xeon), summing to 25 min.", "r²SCAN single point (18 atoms, 48 k-points, spin-polarised): 39 s on 4 vCPUs (Intel Xeon).", "r²SCAN single point with band energies, 3 runs (spin-polarised, cell with vacuum): from 2.4 min (54 atoms, 12 k-points, bands at 18 k-points) to 21 min (162 atoms, 8 k-points, bands at 12 k-points) on 16 vCPUs (Intel Xeon), summing to 28 min.", "r²SCAN single point with band energies (18 atoms, 36 k-points, bands at 1 k-point, spin-polarised): 31 s on 4 vCPUs (Intel Xeon).", "HSE06 single point with band energies (18 atoms, 36 k-points, bands at 3 k-points, spin-polarised): 2.0 min on 16 vCPUs (Intel Xeon).", "HSE06 single point, 3 runs (spin-polarised, cell with vacuum): from 3.8 min (36 atoms, 6 k-points) to 20 min (108 atoms, 4 k-points) on 16 vCPUs (Intel Xeon), summing to 30 min.", "Together these used 35 vCPU-hours.", "These runs were for 3 cuts of its faces together."]}}